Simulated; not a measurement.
{"formula": "Ca2MgMoN4", "space_group": "Pmn2_1", "property": "relaxed structure and formation energy", "method": {"name": "r²SCAN", "program": "dft", "known_error": "On compounds other than oxides and halides in our tests, it missed measured formation enthalpies by 0.06 eV per atom and volumes by 1.6% on average. Its competing phases and elements may have used any of our builds. Put on one zero, their energies agreed within 0.13 meV per atom in nine of ten, but about one magnetic run in fifty ended in another state."}, "notes": ["A learned potential took the relaxation's first steps, and DFT finished it. No distortion of lower symmetry was looked for, except any that an order of spins or orbitals brings, so the crystal may be unstable against one.", "The hull is built from a list of measured and predicted phases of these elements, in the same method. Most of those were relaxed by a learned potential and then loosely by DFT, which in a few left the potential's cell as it was.", "In our tests the cohesive energies of 22 transition metals missed by 0.4 eV per atom on average, and a compound carries its elements' errors in proportion.", "A label such as N1 counts that element's sites, in the structure's order.", "The formation energy is relative to fcc Ca, hcp Mg, bcc Mo and N₂ molecules.", "Our list of phases has no other structure of this formula, so none was compared.", "The gap in r²SCAN is typically 20 to 30% too narrow, by our tests."], "caution": "Some of these results are doubtful; see the notes after them.", "structure": {"cell": {"a": 7.074, "b": 6.424, "c": 5.386}, "sites": [["Ca", "4b", 0.2469, 0.1761, 0], ["Mg", "2a", 0, 0.3477, 0.4823], ["Mo", "2a", 0, 0.6615, 0.973], ["N", "2a", 0, 0.3949, 0.1008], ["N", "2a", 0, 0.6385, 0.635], ["N", "4b", 0.2274, 0.8066, 0.0479]], "relaxed_in": "r²SCAN", "before_relaxation": {"source": "a calculated one from the Alexandria database", "space_group": "Pmn2_1", "cell": {"a": 7.12, "b": 6.435, "c": 5.469}, "sites": [["Ca", "4b", 0.2476, 0.1772, 0], ["Mg", "2a", 0, 0.3464, 0.4841], ["Mo", "2a", 0, 0.6623, 0.9763], ["N", "2a", 0, 0.394, 0.105], ["N", "2a", 0, 0.6385, 0.6392], ["N", "4b", 0.2279, 0.8079, 0.0529]]}}, "values": {"formation_energy_eV_per_atom": -1.104, "energy_above_hull_meV_per_atom": 35, "cohesive_energy_eV_per_atom": 4.94, "band_gap_eV": 2.84, "gap_is_direct": false, "least_direct_gap_eV": 2.86, "density_g_per_cm3": 3.48, "volume_Å3_per_atom": 15.3, "magnetic_order": "none", "dimensions_of_bonding": 3, "is_polar": true, "nearest_neighbours_Å": {"Mo–N": 1.83, "Mg–N": 2.04, "Ca–N": 2.27}, "neighbours": {"Ca": "5 N (4 at 2.27 to 2.44 and 1 at 2.96 Å) [distorted CaN₅ trigonal bipyramid]", "Mg": "4 N (1 at 2.04, 1 at 2.08 and 2 at 2.20 Å) [MgN₄, with angles of 103, 105, 110 and 123°]", "Mo": "4 N (1 at 1.83, 1 at 1.85 and 2 at 1.90 Å) [MoN₄ tetrahedron, angles 105 to 115°]", "N1": "1 Mo at 1.85 Å, 1 Mg at 2.08 Å and 2 Ca at 2.31 Å", "N2": "1 Mo at 1.83 Å, 1 Mg at 2.04 Å and 2 Ca at 2.27 Å", "N3": "1 Mo at 1.90 Å, 1 Mg at 2.20 Å and 3 Ca (1 at 2.39, 1 at 2.44 and 1 at 2.96 Å)"}, "shortest_distances_of_other_pairs_Å": {"Ca–Mo": 3.28, "Ca–Mg": 3.32, "Mg–Mo": 3.32, "Ca–Ca": 3.49}, "lowest_mixture_of_other_formulas": [{"formula": "Ca3MoN4", "space_group": "Pmn2_1", "share_of_atoms": 0.667, "formation_energy_eV_per_atom": -1.209, "structure_is_from": "OQMD"}, {"formula": "Mg3MoN4", "space_group": "Pmn2_1", "share_of_atoms": 0.333, "formation_energy_eV_per_atom": -1.0, "structure_is_from": "the Materials Project"}], "energy_above_that_mixture_meV_per_atom": 35}, "notes_on_the_results": {"notes": ["In a separate calculation of its elastic constants at 0 K, a strain lowered the structure's energy, so it came out mechanically unstable. These values are for it undistorted.", "Through its 5 N, Ca shares edges with 2 Ca, 1 Mg and 1 Mo, and corners with 4 Ca (Ca–N–Ca 98 to 171°), 3 Mg and 3 Mo. Through its 4 N, Mg shares edges with 2 Ca, and corners with 6 Ca and 4 Mo. Through its 4 N, Mo shares edges with 2 Ca, and corners with 6 Ca and 4 Mg.", "No moments survive from a start with parallel spins.", "The band gap is indirect, from the zone-boundary point k = (0, 0.5, 0) to a point near k = (0, 0.5, 0.17). At their nearest, the two edges' k-points lie 0.19 Å⁻¹ apart. The least direct gap lies at the zone-boundary point k = (0, 0.5, 0). Here k is in the reciprocal axes of the conventional cell."]}, "run_times": {"relaxation_and_ground_state": ["The learned potential PET-MAD, first guess at the structure, which DFT may not use (16 atoms): 10 s on 4 vCPUs (Intel Xeon).", "r²SCAN single point, 2 runs (16 atoms): 21 s (160 k-points) and 23 s (48 k-points, spin-polarised) on 4 vCPUs (AMD EPYC).", "r²SCAN relaxation (16 atoms, 48 k-points, 6 steps): 24 s on 4 vCPUs (AMD EPYC).", "r²SCAN single point with band energies (16 atoms, 48 k-points, bands at 73 k-points): 13 s on 16 vCPUs (AMD EPYC).", "r²SCAN single point with band energies, 2 runs (16 atoms, 48 k-points): 16 s (bands at 7 k-points) and 26 s (bands at 37 k-points) on 4 vCPUs (AMD EPYC).", "Together these used 11 vCPU-minutes."]}}